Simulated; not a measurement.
{"formula": "BaY(BO3)2", "space_group": "C2/c", "property": "electric field gradients and quadrupole couplings", "method": {"name": "r²SCAN", "program": "dft", "known_error": "In our tests on 74 crystals, none a known magnet or with a U, 83 quadrupole couplings lay typically 10% from the measured ones, but small ones can be far off, and in four salts with nearly degenerate d orbitals Fe's Mössbauer splittings were mostly 1.6 to 3 times too large."}, "notes": ["The gradients are for atoms at rest. Vzz is the tensor's principal value of largest size. A coupling is the size of eQVzz/h, for the isotope's tabulated quadrupole moment Q (Stone, IAEA, INDC(NDS)-0833, 2021). A site's number counts its element's sites in the structure's order.", "The gradients are those of the magnetic state, whose order, uneven filling of the orbitals or slight distortion can give a site a gradient or an asymmetry that the structure's symmetry forbids. Where it makes a site's atoms differ, the largest is given. An NQR line leaves out the hyperfine field of that order, which would split it.", "The remaining notes are on the crystal's structure and ground state.", "r²SCAN can give a metal moments that are too large, or that the real one lacks, and can choose the wrong order."], "caution": "Some of these results are doubtful; see the notes after them.", "structure": {"cell": {"a": 8.376, "b": 9.908, "c": 6.867, "beta": 110.09}, "sites": [["Ba", "4e", 0, 0.1378, 0.25], ["Y", "4e", 0, 0.5888, 0.25], ["B", "8f", 0.2397, 0.3765, 0.2538], ["O", "8f", 0.0835, 0.3839, 0.0989], ["O", "8f", 0.1722, 0.2415, 0.708], ["O", "8f", 0.2101, 0.0134, 0.6209]], "relaxed_in": "r²SCAN", "starting_structure": "a calculated one from the Alexandria database"}, "values": {"sites": {"Ba": {"Vzz_1e21_V_per_m2": -6.33, "asymmetry": 0.62, "isotope": "137Ba", "quadrupole_coupling_size_MHz": 36.1, "highest_NQR_line_MHz": 19.2}, "Y": {"Vzz_1e21_V_per_m2": -5.69, "asymmetry": 0.49}, "B": {"Vzz_1e21_V_per_m2": 2.64, "asymmetry": 0.11, "Vzz_axis": "at 88° to its shortest bond (to O)", "isotope": "11B", "quadrupole_coupling_size_MHz": 2.59, "highest_NQR_line_MHz": 1.3}, "O1": {"Vzz_1e21_V_per_m2": -2.96, "asymmetry": 1.0, "isotope": "17O", "quadrupole_coupling_size_MHz": 1.83, "highest_NQR_line_MHz": 0.484}, "O2": {"Vzz_1e21_V_per_m2": -2.93, "asymmetry": 0.53, "isotope": "17O", "quadrupole_coupling_size_MHz": 1.81, "highest_NQR_line_MHz": 0.518}, "O3": {"Vzz_1e21_V_per_m2": 2.48, "asymmetry": 0.73, "isotope": "17O", "quadrupole_coupling_size_MHz": 1.53, "highest_NQR_line_MHz": 0.424}}}, "ground_state": {"method": "r²SCAN", "program": "dft", "energy_above_hull_meV_per_atom": 103, "magnetic_order": "ferromagnetic", "kind_of_order_is_decided_in_this_method": false}, "notes_on_the_results": {"notes": ["Among the atoms of B, Vzz lies along 2 different directions.", "By Löwdin's projections, B's p orbital along the axis of Vzz holds 0.55 electrons, and the two across it 0.65 each on average. These counts move charge from anions to cations, so they compare only between sites with like neighbours, and to about 0.03 electron. In our tests an imbalance of under 0.2 electron followed the gradient poorly.", "At Ba, Y, O1, O2 and O3, a coarser mesh of k-points may change the gradient by up to a quarter, or by 0.04 × 10²¹ V/m² where it is small.", "Where the asymmetry is near 1, Vzz's sign and axis say little.", "The remaining notes are on the crystal's structure and ground state.", "The magnetic order is undecided, since a rougher run with opposed spins, which are slight within the atomic spheres, ended near or below parallel spins and wasn't followed up.", "The crystal's carriers and moments are those of holes in its anions' p bands. A functional without exact exchange spreads such holes too far, and so can a hybrid on the same symmetric structure. A real crystal would probably trap them, on single anions or in bonds between two, and not be a magnetic metal."]}, "run_times": {"this_property": ["r²SCAN single point with electric field gradients, 2 runs (20 atoms, spin-polarised): 54 s (360 k-points) and 95 s (768 k-points) on 16 vCPUs (AMD EPYC).", "r²SCAN single point (20 atoms, 360 k-points, spin-polarised): 73 s on 16 vCPUs (AMD EPYC).", "Together these used 59 vCPU-minutes."]}}